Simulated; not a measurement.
{"formula": "NaOsO3", "space_group": "Pnma", "property": "relaxed structure and ground state", "method": {"name": "vdW-DF-cx", "program": "VASP 6.6.1", "in_general": "The crystal is relaxed with density functional theory in VASP, a plane-wave PAW code, using vdW-DF-cx, a nonlocal van der Waals functional, with spin. DFT starts from a learned potential's guess (PET-MAD or PET-OMat) where that lies near the starting structure, and from the starting structure too where the guess goes far. A few collinear magnetic orders are tried wherever a moment survives, and the relaxation keeps the starting symmetry unless such an order lowers it. All this is at 0 K, for perfectly ordered crystals, without zero-point energy, spin–orbit coupling or a Hubbard U. VASP gives the energies, forces and stresses, and our own optimiser moves the atoms and the cell, with the stress corrected for the finite cutoff.", "caveats": ["The ground state's runs didn't search the filling of the open d or f shell, so a state of lower energy, perhaps with a gap, may have been missed."]}, "structure": {"cell": {"a": 5.38, "b": 7.571, "c": 5.332}, "sites": [["Na", "4c", 0.0368, 0.25, 0.4909], ["Os", "4a", 0, 0, 0], ["O", "4c", 0.491, 0.25, 0.5821], ["O", "8d", 0.2093, 0.5414, 0.7081]], "relaxed_in": "vdW-DF-cx", "starting_structure": "a calculated one from the Materials Project", "before_relaxation": {"space_group": "Pnma", "cell": {"a": 5.4, "b": 7.564, "c": 5.301}, "sites": [["Na", "4c", 0.0426, 0.25, 0.4888], ["Os", "4a", 0, 0, 0], ["O", "4c", 0.4769, 0.25, 0.5874], ["O", "8d", 0.2069, 0.5451, 0.7044]]}}, "values": {"volume_Å3_per_atom": 10.86, "density_g_per_cm3": 7.99, "formation_energy_eV_per_atom": -1.336, "band_gap_eV": 0.0, "magnetic_order": "antiferromagnetic", "net_spin_moment_μB_per_formula_unit": 0.0, "largest_atomic_spin_moment_μB": 0.67}, "notes_on_the_results": {"notes": ["Relaxed NaOsO₃: space group Pnma, 20 atoms in the primitive cell, 10.86 Å³ per atom, 7.99 g/cm³", "Neighbours: Na has 10 O at 2.29 to 3.07 Å [2 more O at 3.25 Å]. Os has 6 O (4 at 1.94 and 2 at 1.95 Å) [OsO₆ octahedron]. O1 has 2 Os at 1.94 Å (154° apart) and 4 Na (2 at 2.29 to 2.49 and 2 at 2.98 to 3.07 Å). O2 has 2 Os at 1.94 and 1.95 Å (154° apart) and 3 Na (1 at 2.32, 1 at 2.58 and 1 at 2.66 Å). The shortest Na–Os distance is 3.13 Å, Na–Na 3.72 Å and Os–Os 3.79 Å.", "Formation energy: −1.336 eV per atom, from bcc Na (space group Im-3m), hcp Os (space group P6_3/mmc) and O₂ molecules.", "Magnetism: antiferromagnetic, with no net moment. Spins are opposed in all of the Os–Os pairs at 3.79 Å and in none at 5.33 Å. The spins form alternating (110) layers, 2.2 Å apart. The pairs that O bridges at over 140° are Os–O–Os at 3.79 Å (154°), all opposed. The moments within atomic spheres, whose radii are about 0.4 of each atom's shortest bond and so grow with it, are Os ±0.67 μB.", "This is the lowest state found from 19 collinear starts. On the structure relaxed from parallel spins, rougher runs with fewer k-points give the states these energies in meV per Os, by the share of Os–Os pairs that are opposed: this order (all at 3.78 Å), −31; no moments, 0. With each relaxed and with the full k-points, this state lies 34 meV per Os below the state without moments.", "Band gap (vdW-DF-cx): none, or under 0.05 eV, as the valence and conduction bands touch or nearly do. The density of states at the Fermi level, averaged over about 0.1 eV, is 0.07 per eV per atom."]}, "run_times": {"this_calculation": ["VASP, vdW-DF-cx single point, 25 runs: from 52 s (20 atoms, 72 k-points, light settings) to 16 min (40 atoms, 32 k-points, spin-polarised, light settings) on 32 vCPUs, summing to 1.9 h.", "The learned potential PET-OMat, finite-difference Hessian to precondition DFT's relaxation, 6 runs (20 atoms): 8 to 11 s each on 4 vCPUs (AMD EPYC), summing to 58 s.", "VASP, vdW-DF-cx relaxation, 6 runs (20 atoms): from 6.7 min (216 k-points, 3 steps) to 11 min (96 k-points, spin-polarised, 5 steps) on 32 vCPUs (AMD EPYC), summing to 53 min.", "VASP, vdW-DF-cx single point with band energies (20 atoms, 216 k-points, bands at 368 k-points, spin-polarised): 12 min on 32 vCPUs (Intel Xeon).", "Together these used 96 vCPU-hours."]}}